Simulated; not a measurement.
{"formula": "SrNi2(PO4)2·2H2O", "space_group": "C2/m", "property": "refractive index and optical absorption", "method": {"name": "r²SCAN+U by independent particles, moved to HSE06's gap, without excitons, local fields, phonons or spin–orbit coupling", "program": "dft", "known_error": "We have no test on magnets, and in our tests on 54 other crystals with direct gaps over 1.2 eV, it missed the refractive index measured below the gap by 3% on average."}, "notes": ["In a magnet one shift for all transitions is crude, and those within an ion's own shell, which colour many such crystals, are missing.", "The onsets share the error of HSE06's gap. In our tests on 44 magnetic insulators of 3d metals, HSE06 missed the measured gap, mostly an edge of absorption, by 0.7 eV on average, and was usually too wide.", "The remaining notes are on the crystal's structure and ground state.", "In our tests on oxides of divalent Mn or Ni, the gap in r²SCAN with a U was mostly too narrow, by up to 1.8 eV.", "r²SCAN+U can choose the wrong magnetic order, or give one to a crystal that really has none."], "values": {"refractive_index_at_long_wavelengths": 1.69, "electronic_permittivity": 2.87, "refractive_index_at_589_nm": 1.71, "refractive_index_at_589_nm_by_polarisation": {"along b": 1.69, "at 18° from a": 1.7, "at 43° from c": 1.73}, "birefringence_at_long_wavelengths": 0.035, "birefringence_at_589_nm": 0.037, "abbe_number": 67, "onset_of_direct_absorption_at_1_per_μm_eV": 5.77, "onset_above_band_gap_eV": 0.21, "onset_of_direct_absorption_at_10_per_μm_eV": 6.39, "direct_absorption_at_589_nm_per_μm": 0, "efficiency_of_an_ideal_solar_cell_0.5_μm_thick_by_direct_absorption_percent": 0.0}, "structure": {"cell": {"a": 8.923, "b": 6.009, "c": 7.401, "beta": 114.22}, "sites": [["Sr", "2a", 0, 0, 0], ["Ni", "4f", 0.25, 0.25, 0.5], ["H", "4i", 0.0753, 0, 0.6351], ["H", "4i", 0.2544, 0, 0.7907], ["P", "4i", 0.4127, 0, 0.2227], ["O", "4i", 0.1852, 0, 0.6393], ["O", "4i", 0.2969, 0, 0.0036], ["O", "4i", 0.2978, 0, 0.3367], ["O", "8j", 0.0203, 0.2879, 0.2747]], "relaxed_in": "r²SCAN+U (U = 2.4 eV on Ni)", "starting_structure": "a measured one from the Crystallography Open Database"}, "ground_state": {"method": "r²SCAN+U", "program": "dft", "energy_above_hull_meV_per_atom": 0, "magnetic_order": "antiferromagnetic"}, "notes_on_the_results": {"notes": ["Every transition is moved up by 1.31 eV, which makes the least direct gap 5.56 eV, as in HSE06. That is also its band gap.", "The transition across r²SCAN+U's least direct gap is forbidden or nearly so: its Kane energy 2|p|²/m is under 0.01 eV. The first transition at that point whose mean Kane energy is 1 eV or more lies 2.84 eV higher.", "Some polarisation reaches 1 per μm at 5.71 eV, and at 5.99 eV all of them do, a spread of 0.27 eV. The first polarisation lies nearly perpendicular to the bc plane and the last nearly perpendicular to the ab plane, 51° apart. In between, the strongest absorption falls back to 1.9 per μm, at 5.96 eV.", "Up to 13 eV, the mean ε₂, smoothed, has peaks of 1.3 at 6.6 eV and 3.0 at 11.5 eV."]}, "run_times": {"this_property": ["HSE06 single point with band energies (38 atoms, 20 k-points, bands at 7 k-points, spin-polarised): 62 s on 16 vCPUs (AMD EPYC).", "r²SCAN+U single point with independent-particle optics, 2 runs (38 atoms, 120 k-points, spin-polarised): 2.0 min (1 k-point for the optics, 87 empty bands) and 28 min (120 empty bands) on 16 vCPUs (AMD EPYC).", "Together these used 8.2 vCPU-hours."]}}